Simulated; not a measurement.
{"formula": "C13H18ClNO2S", "space_group": "P-1", "property": "refractive index and optical absorption", "method": {"name": "r²SCAN+rVV10 by independent particles, moved to HSE06's gap, without excitons, local fields, phonons or spin–orbit coupling", "program": "dft", "known_error": "In our tests on three crystals of molecules or rare-gas atoms the refractive index was 6 to 9% too high, partly because their relaxed cells are denser than the measured ones."}, "notes": ["Local fields, which are strong in a molecule or a molecular ion, would lower the index most along its bonds, and can halve the birefringence, though they hardly changed a carbonate's.", "The onsets rest on HSE06's gap, which is too narrow in such crystals, and leave out excitons, which lower a real edge and so take back much of that error, or reverse it. In our two tests, that gap lay 0.3 and 0.4 eV above the measured edge of absorption.", "Coordinates of k are in the reciprocal axes of the conventional cell.", "The remaining notes are on the crystal's structure and ground state.", "In a crystal of molecules, the gap in r²SCAN+rVV10 was typically 35 to 45% narrower than by G₀W₀ in our tests."], "structure": {"cell": {"a": 6.572, "b": 9.551, "c": 11.087, "alpha": 78.38, "beta": 81.93, "gamma": 73.28}, "sites": [["C", "2i", -0.0197, 0.2715, 0.3101], ["C", "2i", 0.0229, 0.8058, 0.1583], ["C", "2i", 0.0522, 0.1037, 0.7516], ["C", "2i", 0.085, 0.2982, 0.8483], ["C", "2i", 0.0777, 0.2612, 0.1779], ["C", "2i", 0.1001, 0.3441, 0.3766], ["C", "2i", 0.2166, 0.8207, 0.0732], ["C", "2i", 0.229, 0.1157, 0.6705], ["C", "2i", 0.2602, 0.3146, 0.766], ["C", "2i", 0.3151, 0.1811, 0.1741], ["C", "2i", 0.3316, 0.2229, 0.6774], ["C", "2i", 0.3366, 0.2631, 0.3724], ["C", "2i", 0.4372, 0.2509, 0.2408], ["H", "2i", 0.0154, 0.8397, 0.6376], ["H", "2i", 0.0319, 0.9757, 0.2568], ["H", "2i", -0.005, 0.2042, 0.133], ["H", "2i", 0.0351, 0.3431, 0.473], ["H", "2i", 0.0286, 0.3695, 0.9175], ["H", "2i", 0.0562, 0.3732, 0.124], ["H", "2i", 0.0826, 0.4602, 0.3334], ["H", "2i", 0.1874, 0.6662, 0.6895], ["H", "2i", 0.1892, 0.9305, 0.0149], ["H", "2i", 0.2646, 0.737, 0.0134], ["H", "2i", 0.2843, 0.0434, 0.602], ["H", "2i", 0.3503, 0.8082, 0.1268], ["H", "2i", 0.3409, 0.3975, 0.7704], ["H", "2i", 0.3377, 0.066, 0.2218], ["H", "2i", 0.3561, 0.1477, 0.418], ["H", "2i", 0.3859, 0.1775, 0.0791], ["H", "2i", 0.3952, 0.8109, 0.7574], ["H", "2i", 0.4043, 0.4432, 0.4293], ["O", "2i", 0.3284, 0.9015, 0.4494], ["O", "2i", 0.3534, 0.6559, 0.3943], ["N", "2i", 0.4537, 0.3303, 0.437], ["S", "2i", 0.453, 0.7545, 0.4323], ["Cl", "2i", 0.4444, 0.4335, 0.1547]], "relaxed_in": "r²SCAN+rVV10", "starting_structure": "a measured one from the Crystallography Open Database"}, "values": {"refractive_index_at_long_wavelengths": 1.7, "electronic_permittivity": 2.89, "refractive_index_at_589_nm": 1.73, "refractive_index_at_589_nm_by_polarisation": {"at 51° from a": 1.61, "at 34° from b": 1.76, "at 41° from a": 1.81}, "birefringence_at_long_wavelengths": 0.175, "birefringence_at_589_nm": 0.199, "abbe_number": 35, "onset_of_direct_absorption_at_1_per_μm_eV": 5.19, "onset_above_band_gap_eV": 0.04, "onset_of_direct_absorption_at_10_per_μm_eV": 5.19, "direct_absorption_at_589_nm_per_μm": 0, "efficiency_of_an_ideal_solar_cell_0.5_μm_thick_by_direct_absorption_percent": 0.0}, "ground_state": {"method": "r²SCAN+rVV10", "program": "dft", "energy_above_hull_meV_per_atom": 173, "magnetic_order": "none"}, "notes_on_the_results": {"notes": ["Every transition is moved up by 0.89 eV, which makes the least direct gap 5.19 eV, as in HSE06. The band gap in HSE06 is 5.15 eV, and without phonons nothing is absorbed between the two.", "The transition across r²SCAN+rVV10's least direct gap, at a point near k = (0.5, 0.44, 0.18), is allowed: its Kane energy 2|p|²/m is 1.03 eV, as a mean over polarisations.", "Some polarisation reaches 1 per μm at 5.19 eV, and at 5.71 eV all of them do, a spread of 0.51 eV. The first polarisation lies at 46° from c and the last at 54° from c, 77° apart.", "Up to 12 eV, the mean ε₂, smoothed by 0.1 eV, has peaks of 2.8 at 5.3 eV, 2.9 at 5.8 eV, 2.9 at 6.2 eV and 3.0 at 9.8 eV.", "The remaining notes are on the crystal's structure and ground state.", "Its volume ends 8% smaller than in the measured structure from which it began. The calculation leaves out thermal and zero-point expansion."]}, "run_times": {"this_property": ["HSE06 single point with band energies (72 atoms, 12 k-points, bands at 7 k-points): 36 s on 32 vCPUs (Intel Xeon).", "r²SCAN+rVV10 single point with independent-particle optics (72 atoms, 30 k-points, 264 bands, k·p interpolation between the k-points): 57 s on 16 vCPUs (Intel Xeon).", "r²SCAN+rVV10 single point with independent-particle optics (72 atoms, 30 k-points, 1 k-point for the optics, 105 empty bands): 28 s on 16 vCPUs (AMD EPYC).", "Together these used 42 vCPU-minutes."]}}